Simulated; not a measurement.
{"formula": "Sc3MnIr4", "space_group": "P4/mmm", "property": "magnetic moments under pressure", "method": {"name": "r²SCAN, from cells of slightly less and more volume with the shape and atoms relaxed, at 0 K", "program": "dft", "known_error": "In our tests of r²SCAN on three strongly magnetic metals, the net moment's fall with pressure was within 12% of the measured one in two of them, but three times too small in YFe₂, and in 29 crystals whose d ln m/d ln V was 1 or more, another meta-GGA found no magnetic order in half, and typically differed by a factor of two in the rest."}, "notes": ["The values leave out spin–orbit coupling.", "The remaining notes are on the crystal's structure and ground state.", "r²SCAN can give a metal moments that are too large, or that the real one lacks, and can choose the wrong order."], "caution": "The crystal's structure or ground state is in some doubt; see the notes after the results.", "structure": {"cell": {"a": 3.184, "c": 12.593}, "sites": [["Sc", "1a", 0, 0, 0], ["Sc", "2g", 0, 0, 0.2579], ["Mn", "1b", 0, 0, 0.5], ["Ir", "2h", 0.5, 0.5, 0.128], ["Ir", "2h", 0.5, 0.5, 0.3844]], "relaxed_in": "r²SCAN", "starting_structure": "a calculated one from the Alexandria database"}, "values": {"log_moment_slope_with_log_volume": 0.4, "hydrostatic_bulk_modulus_GPa": 185}, "ground_state": {"method": "r²SCAN", "program": "dft", "energy_above_hull_meV_per_atom": 36, "magnetic_order": "antiferromagnetic", "kind_of_order_is_decided_in_this_method": false}, "notes_on_the_results": {"notes": ["With 2% less and more volume (steps of 0.02 in ln V), and the shape and atoms relaxed, in the same magnetic order, the pressure changes by +3.88 and −3.54 GPa, which is a bulk modulus of 185 GPa. Each 1% of volume changes a by 0.34% and c by 0.33%.", "The integral of the spin density's size, which is 0.60 μB per atom, changes by −0.81% when squeezed and by +0.80% when stretched, so d ln m/d ln V is 0.40.", "The remaining notes are on the crystal's structure and ground state.", "The magnetic order is undecided, since the lowest states are too close to rank with confidence.", "A non-collinear magnetic order, of which none was calculated, is likely to be lower."]}, "run_times": {"this_property": ["r²SCAN relaxation in a fixed cell, 6 runs (32 atoms, 192 k-points, spin-polarised): from 77 s (1 step) to 2.8 min (3 steps) on 16 vCPUs (Intel Xeon), summing to 13 min."]}}